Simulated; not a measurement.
{"title": "On HfF₄(100) with one added HfF₄ unit, one Hf atom takes 1 TMEDA", "sort": "ligand addition", "process": "A model of a step in thermal atomic layer etching. Materials and reagents are varied systematically, so this pair needn't be a known or workable etch.", "surface": "HfF₄(100) with one added HfF₄ unit. The reacting atom is the added Hf. As prepared it has 6 F as neighbours, of which 2 F are terminal. But the starting surface here is a rebuilt form that a search found, 0.09 eV below the prepared one in r²SCAN+rVV10, in which the Hf atom has 6 F as neighbours.", "notation": "Each energy is that of its equation's right side less the left, so it's negative where energy is released. What isn't in square brackets is a gas. TMEDA is tetramethylethylenediamine.", "series": [{"series": "On fluorides and fluorinated surfaces, a metal atom takes 1 TMEDA", "what_changes": "the surface", "here": "HfF₄(100) with one added HfF₄ unit"}, {"series": "On surfaces of HfF₄, a metal atom takes 1 TMEDA", "what_changes": "the face or the site", "here": "HfF₄(100) with one added HfF₄ unit"}, {"series": "On HfF₄(100) with one added HfF₄ unit, one Hf atom takes 1 of a neutral base", "what_changes": "the ligand", "here": "TMEDA"}], "method": {"slab": "The slab was cut from the crystal, at r²SCAN+rVV10's lattice, as a stoichiometric and nonpolar one whose ending the learned potential PET-MAD chose. Both its sides were relaxed in r²SCAN+rVV10 before its lowest atoms were held. One formula unit was then put on top, in the lowest place that the potential found, as a model of a rough surface. A search with that potential then led to a lower form of its top, which DFT confirmed and relaxed. For this record DFT relaxed all but the 54 held atoms of the slab's 165 (Hf₃₃F₁₃₂), in a periodic cell of 12.51 by 12.51 Å at 104° (1.52 nm²) that is 35 Å high.", "dft": "Plane-wave PAW DFT in our DFT code, with a cutoff of 570 eV (around which the plane waves fade out), the Γ point alone, Gaussian smearing of 0.02 eV and a dipole correction. Each gas is one molecule in a box, at the same cutoff. Structures were converged on r²SCAN+rVV10's own forces, to 0.03 eV/Å unless a doubt says otherwise, by our optimiser, in which a learned potential only chooses the next point. Each energy is then a single point with a search for lower electronic states, magnetic ones included. The values in HSE06-D3(BJ), rev-vdW-DF2, RPBE and ωB97M-V are such single points on r²SCAN+rVV10's structures, and not those methods' own minima or saddles. RPBE has no dispersion term, so can put a state that dispersion binds, as it does a large adsorbed molecule, far too high.", "search": "Each changed surface was searched with the potential PET-MAD-S 1.6, learned from r²SCAN without spin, with D3(BJ) added, in 144 to 480 relaxations from random starts, short hot dynamics, ligands placed anew and hops of anions. Only forms in which every ligand is whole and bonded to the reacting atom, and no other metal atom has moved by over 1.6 Å, were counted. Those counts include a deeper search, from new starts and with more moves of anions, for the surface without its Hf atom and 4 F. The vacancy was also searched without the limit on moves, which gained 0.1 eV at most. More starts were then made from these states' forms and their relatives' (with other ligands, or more or fewer, on this slab or a like one), and most were first relaxed and ranked with a second learned potential. Such a start led DFT to the given form of [the starting surface]. This record's counts and times leave out that ranking, and the starts that weren't kept. Molecules' shapes and spins were searched with the learned potential OrbMol-v2. DFT relaxed the lowest one or few of each, and its own lowest is given. A lower form may exist.", "crystal": "The bulk crystal is HfF₄ in the space group C2/c, relaxed in r²SCAN+rVV10, with a 3×3×4 mesh of k-points."}, "known_errors": ["This sort of step hasn't been checked against measurements on surfaces.", "A search with twice the effort and another seed led DFT to a form of one of the changed surfaces over 0.1 eV lower in 11 of 46 repeated cases (by up to 1.33 eV). Those repeats were made without any deeper search. On halides, slabs with 1.5 to 2.1 times the atoms changed 12 cases' energies by 0.076 eV on average (2.1% of their mean size), and by at most 0.22. VASP, on the same structures and where it found the same total moments, changed 26 cases' energies by 0.035 eV on average (1.3% of their mean size), and by at most 0.18. A finer k-mesh changed 24 cases' energies by 0.007 eV on average (0.2% of their mean size), and by at most 0.08.", "With two or more ligands on the atom, one search alone can miss a far lower form. ", "Molecules and crystals passed our check of the changes between like cases, against measured or tabulated enthalpies, which include the vibrations that these energies lack. r²SCAN+rVV10's mean errors, with their shares of the enthalpies' mean size, were 0.17 eV (5%) for 19 sublimations of halides, 0.10 eV (9%) for 13 gaseous dimers and adducts, 0.31 eV (33%) for 9 gas reactions that each exchange two to four F for Cl (half of it from InF₃ alone) and 0.33 eV (35%) for 4 reactions that form gaseous acetylacetonates. In the first two groups its values mostly lie above the enthalpies. On r²SCAN+rVV10's structures the four shares were 4, 8, 50 and 52% in HSE06-D3(BJ); 11, 10, 39 and 46% in rev-vdW-DF2; 43, 42, 41 and 53% in RPBE; 4, 5, 35 and 24% in ωB97M-V.", "Energies are electronic ones, extrapolated to no smearing, with no zero-point, thermal or entropy terms and no spin–orbit coupling. They hold for this slab and coverage, and the slab's size wasn't varied for this case.", "These are differences between minima. No barrier was calculated, nor any decomposition of the ligands, and each gas is the one written molecule, though some would condense or form larger ones."], "values": [{"quantity": "energy to take up the last ligand", "definition": "[the starting surface] + TMEDA → [the surface with 1 TMEDA on its Hf atom]", "eV": {"r²SCAN+rVV10": -2.94, "HSE06-D3(BJ)": -2.81, "rev-vdW-DF2": -2.58, "RPBE": -1.17, "ωB97M-V": -2.94}, "agreement": "The 4 methods with dispersion agree on the sign, and span 0.36 eV, or 12% of r²SCAN+rVV10's value. RPBE, without dispersion, has the same sign as r²SCAN+rVV10."}, {"quantity": "energy for the atom to leave with its ligands", "definition": "[the surface with 1 TMEDA on its Hf atom] → [the surface without its Hf atom and 4 F] + HfF₄(TMEDA)", "eV": {"r²SCAN+rVV10": 2.99, "HSE06-D3(BJ)": 2.49, "rev-vdW-DF2": 2.0, "RPBE": -0.6, "ωB97M-V": 3.01}, "agreement": "The 4 methods with dispersion agree on the sign, and span 1.01 eV, or 34% of r²SCAN+rVV10's value. RPBE, without dispersion, has the opposite sign to r²SCAN+rVV10."}, {"quantity": "energy for the atom to leave as its plain halide", "definition": "[the starting surface] → [the surface without its Hf atom and 4 F] + HfF₄", "eV": {"r²SCAN+rVV10": 2.21, "HSE06-D3(BJ)": 1.61, "rev-vdW-DF2": 1.27, "RPBE": -0.78, "ωB97M-V": 2.27}, "agreement": "The 4 methods with dispersion agree on the sign, and span 1.00 eV, or 45% of r²SCAN+rVV10's value. RPBE, without dispersion, has the opposite sign to r²SCAN+rVV10."}, {"quantity": "energy of the whole removal from this site", "definition": "[the starting surface] + TMEDA → [the surface without its Hf atom and 4 F] + HfF₄(TMEDA)", "eV": {"r²SCAN+rVV10": 0.05, "HSE06-D3(BJ)": -0.32, "rev-vdW-DF2": -0.58, "RPBE": -1.77, "ωB97M-V": 0.07}, "agreement": "The 4 methods with dispersion disagree on the sign, and span 0.65 eV. RPBE, without dispersion, has the opposite sign to r²SCAN+rVV10."}, {"quantity": "energy of the whole removal from the bulk crystal", "definition": "[one Hf atom's share of the bulk crystal] + TMEDA → HfF₄(TMEDA)", "eV": {"r²SCAN+rVV10": 0.56, "HSE06-D3(BJ)": 0.46, "rev-vdW-DF2": 0.13, "RPBE": -0.51, "ωB97M-V": 0.58}, "agreement": "The 4 methods with dispersion agree on the sign, and span 0.45 eV, or 80% of r²SCAN+rVV10's value. RPBE, without dispersion, has the opposite sign to r²SCAN+rVV10."}], "notes": ["HSE06-D3(BJ), rev-vdW-DF2 and above all RPBE put the prepared surface below the rebuilt one, which shifts their values wherever only one side is rebuilt.", "With 1 TMEDA, 1 of the surface's own F has gone to a new site, and that state's energy includes this, on which the methods can differ much."], "states": {"about": "All of these are r²SCAN+rVV10's, unless a key names another method. An atom's number is its place in the cell, and a bonded neighbour is any atom within about 1.3 times the sum of the covalent radii. A slab's gap and edges are those of the whole thin slab at its k-points, surface states and underside included, so they aren't the material's own. Where a molecule has no bound empty level, its LUMO is a state of its box. The dipole is the whole cell's, and is positive where its positive end is on top. Numbers differ from state to state. Positions are those of the reacting atom, its ligands and their bonded neighbours, or of the atoms around a vacancy, with the vacuum along +z.", "each": [{"state": "the starting surface", "formula": "Hf₃₃F₁₃₂", "other_starts_relaxed_by_dft_lie_higher_by_eV": [0.09], "bonded_neighbours_Å": {"Hf161": "F165 1.88, F150 1.98, F163 2.03, F162 2.05, F144 2.06, F164 2.07"}, "bonds_that_tie_it_to_the_surface_Å": {"Hf161": [1.98, 2.03, 2.05, 2.06, 2.07]}, "bader_charges_e": {"Hf161": 2.91}, "gap_eV": {"r²SCAN+rVV10": 5.83, "HSE06-D3(BJ)": 7.43}, "band_edges_from_the_vacuum_eV": {"r²SCAN+rVV10": {"highest_filled": -10.15, "lowest_empty": -4.32}, "HSE06-D3(BJ)": {"highest_filled": -11.32, "lowest_empty": -3.89}}, "dipole_e_Å": 0.37, "positions_Å": "F144 2.66 -0.51 17.29; F150 2.11 -2.61 18.68; Hf161 2.89 -0.89 19.29; F162 3.44 1.08 19.09; F163 0.98 -0.21 19.30; F164 4.79 -1.47 18.71; F165 3.14 -1.11 21.14"}, {"state": "the surface with 1 TMEDA on its Hf atom", "formula": "Hf₃₃C₆H₁₆N₂F₁₃₂", "other_starts_relaxed_by_dft_lie_higher_by_eV": [0.1, 0.18, 0.84], "bonded_neighbours_Å": {"Hf161": "F165 1.92, F162 2.02, F150 2.06, F163 2.09, F144 2.09, N166 2.36, N171 2.41"}, "bonds_that_tie_it_to_the_surface_Å": {"Hf161": [2.02, 2.06, 2.09, 2.09]}, "ligands'_bonds_to_metal_atoms_Å": ["TMEDA: N166–Hf161 2.36, N171–Hf161 2.41"], "rise_from_its_starting_place_Å": 0.47, "bader_charges_e": {"Hf161": 2.83, "N166": -1.11, "N171": -1.1, "sum over the ligands": 0.3}, "gap_eV": {"r²SCAN+rVV10": 4.99, "HSE06-D3(BJ)": 6.15}, "band_edges_from_the_vacuum_eV": {"r²SCAN+rVV10": {"highest_filled": -7.51, "lowest_empty": -2.52}, "HSE06-D3(BJ)": {"highest_filled": -8.23, "lowest_empty": -2.08}}, "dipole_e_Å": 1.86, "positions_Å": "F144 3.31 0.81 18.58; F150 2.17 -2.30 18.46; Hf161 2.87 -0.86 19.76; F162 4.56 -1.29 18.75; F163 0.99 -0.14 19.23; F165 3.01 0.45 21.15; N166 4.28 -1.96 21.30; C167 4.74 -3.28 20.82; C168 5.48 -1.12 21.56; C169 3.53 -2.11 22.57; C170 2.20 -2.76 22.29; N171 1.40 -1.92 21.35; C172 0.38 -2.79 20.73; C173 0.69 -0.87 22.12; H174 5.49 -3.13 20.05; H175 5.20 -3.83 21.64; H176 3.93 -3.87 20.40; H177 6.06 -1.03 20.64; H178 6.10 -1.61 22.32; H179 5.17 -0.14 21.91; H180 3.39 -1.11 22.99; H181 4.11 -2.71 23.27; H182 1.63 -2.91 23.21; H183 2.34 -3.74 21.82; H184 -0.28 -2.18 20.13; H185 0.85 -3.57 20.14; H186 -0.23 -3.27 21.51; H187 -0.01 -1.35 22.82; H188 1.39 -0.25 22.66; H189 0.12 -0.25 21.43"}, {"state": "TMEDA", "formula": "C₆H₁₆N₂", "bader_charges_e": {"N6": -1.03}}, {"state": "the surface without its Hf atom and 4 F", "formula": "Hf₃₂F₁₂₈", "other_starts_relaxed_by_dft_lie_higher_by_eV": [0.29], "bonded_neighbours_Å": {"F144": "Hf24 1.88", "F149": "Hf32 1.87", "F160": "Hf29 1.87", "Hf24": "F144 1.88, F145 1.91, F123 2.11, F118 2.12, F132 2.16, F117 2.19, F133 2.23", "Hf25": "F143 1.87, F133 2.01, F119 2.02, F110 2.02, F124 2.04, F116 2.11", "Hf32": "F149 1.87, F111 2.06, F138 2.06, F135 2.07, F115 2.09, F140 2.13, F137 2.18", "Hf27": "8 F at 2.06 to 2.13"}, "gap_eV": {"r²SCAN+rVV10": 6.04, "HSE06-D3(BJ)": 7.61}, "dipole_e_Å": 0.0, "positions_Å": "Hf24 2.93 2.69 17.87; Hf25 -0.49 0.46 17.83; Hf27 2.47 -0.37 15.09; Hf32 2.19 -4.04 16.97; F144 3.65 1.93 19.43; F149 2.15 -3.84 18.83; F160 5.85 -2.02 18.85"}, {"state": "HfF₄(TMEDA)", "formula": "HfC₆H₁₆N₂F₄", "bonded_neighbours_Å": {"Hf1": "F4 1.92, F5 1.92, F3 1.96, F2 1.96, N11 2.43, N6 2.43"}, "bader_charges_e": {"Hf1": 2.78, "F2": -0.75, "F3": -0.75, "F4": -0.73, "F5": -0.73, "N6": -1.08, "N11": -1.08}, "homo_lumo_gap_eV": {"r²SCAN+rVV10": 6.84, "HSE06-D3(BJ)": 7.27}, "positions_Å": "Hf1 10.24 7.37 10.01; F2 8.82 6.37 9.11; F3 11.06 9.00 10.69; F4 10.24 6.36 11.64; F5 11.71 6.80 8.91; N6 9.62 8.89 8.21; C7 10.57 10.01 8.09; C8 9.60 8.16 6.93; C9 8.26 9.38 8.53; C10 8.13 9.75 9.99; N11 8.31 8.57 10.87; C12 7.10 7.73 10.89; C13 8.59 9.02 12.25; H14 11.57 9.61 7.93; H15 10.29 10.65 7.25; H16 10.60 10.59 9.01; H17 10.61 7.80 6.71; H18 9.28 8.83 6.12; H19 8.93 7.31 7.01; H20 7.57 8.58 8.27; H21 8.02 10.25 7.90; H22 7.14 10.20 10.17; H23 8.89 10.48 10.27; H24 7.29 6.85 11.50; H25 6.26 8.29 11.33; H26 6.85 7.40 9.89; H27 7.74 9.61 12.63; H28 8.73 8.15 12.88; H29 9.49 9.62 12.26"}, {"state": "HfF₄", "formula": "HfF₄", "bonded_neighbours_Å": {"Hf1": "F5 1.89, F2 1.89, F4 1.89, F3 1.89"}, "bader_charges_e": {"Hf1": 2.78, "F5": -0.69}}]}, "run_times": ["r²SCAN+rVV10 relaxation in our DFT code, with the learned potential PET-MAD choosing the steps, 10 runs (160 to 189 atoms): 95 to 630 s each on 16 vCPUs (AMD EPYC, AMD EPYC 9755, Intel Xeon).", "r²SCAN+rVV10 single point in our DFT code, with a search for lower electronic states, 10 runs (160 to 189 atoms): 272 to 444 s each on 16 vCPUs (AMD EPYC, AMD EPYC 9755, Intel Xeon).", "search for low forms with the learned potential PET-MAD and D3(BJ), 5 runs (160 to 189 atoms): 2,999 to 6,063 s each on 16 vCPUs (AMD EPYC).", "search for low forms with the learned potential PET-MAD and D3(BJ) (165 atoms): 3,298 s on 32 vCPUs (AMD EPYC).", "rev-vdW-DF2 single point in our DFT code, with a search for lower electronic states, 4 runs (160 to 189 atoms): 113 to 202 s each on 16 vCPUs (AMD EPYC, AMD EPYC 9755, Intel Xeon).", "RPBE single point in our DFT code, with a search for lower electronic states, 4 runs (160 to 189 atoms): 76 to 244 s each on 16 vCPUs (AMD EPYC, AMD EPYC 9755).", "HSE06-D3(BJ) single point in our DFT code, with a search for lower electronic states, 2 runs (165 to 189 atoms): 26 to 32 s each on one H100.", "ωB97M-V single point in our DFT code, with a search for lower electronic states, 2 runs (165 to 189 atoms): 86 to 96 s each on one H100.", "search for a molecule's low forms with the learned potential OrbMol-v2, 3 runs (5 to 29 atoms): 16 to 88 s each on 8 vCPUs (AMD EPYC, Intel Xeon).", "r²SCAN+rVV10 relaxation of a molecule in our DFT code, with the learned potential OrbMol-v2 choosing the steps, 3 runs (5 to 29 atoms): 21 to 119 s each on 16 vCPUs (AMD EPYC, Intel Xeon).", "r²SCAN+rVV10 single point of a molecule in our DFT code, with a search for lower electronic states, 2 runs (5 to 24 atoms): 57 to 62 s each on 8 vCPUs (AMD EPYC).", "rev-vdW-DF2 single point of a molecule in our DFT code, with a search for lower electronic states, 2 runs (5 to 24 atoms): 22 to 32 s each on 8 vCPUs (AMD EPYC).", "RPBE single point of a molecule in our DFT code, with a search for lower electronic states, 2 runs (5 to 24 atoms): 11 to 18 s each on 8 vCPUs (AMD EPYC).", "HSE06-D3(BJ) single point of a molecule in our DFT code, with a search for lower electronic states, 3 runs (5 to 29 atoms): 11 to 15 s each on one H200.", "ωB97M-V single point of a molecule in our DFT code, with a search for lower electronic states, 2 runs (24 to 29 atoms): 26 to 27 s each on one H200.", "HSE06-D3(BJ) single point in our DFT code, with a search for lower electronic states, 2 runs (160 atoms): 26 to 27 s each on one H200.", "ωB97M-V single point in our DFT code, with a search for lower electronic states, 2 runs (160 atoms): 71 to 72 s each on one H200.", "r²SCAN+rVV10 single point of a molecule in our DFT code, with a search for lower electronic states (29 atoms): 94 s on 16 vCPUs (AMD EPYC).", "rev-vdW-DF2 single point of a molecule in our DFT code, with a search for lower electronic states (29 atoms): 30 s on 16 vCPUs (AMD EPYC).", "RPBE single point of a molecule in our DFT code, with a search for lower electronic states (29 atoms): 33 s on 16 vCPUs (Intel Xeon).", "ωB97M-V single point of a molecule in our DFT code, with a search for lower electronic states (5 atoms): 17 s on one H100.", "r²SCAN+rVV10 single point of the bulk crystal in our DFT code, with a search for lower electronic states (30 atoms): 32 s on 16 vCPUs (AMD EPYC).", "rev-vdW-DF2 single point of the bulk crystal in our DFT code, with a search for lower electronic states (30 atoms): 13 s on 16 vCPUs (AMD EPYC).", "RPBE single point of the bulk crystal in our DFT code, with a search for lower electronic states (30 atoms): 12 s on 16 vCPUs (AMD EPYC).", "HSE06-D3(BJ) single point of the bulk crystal in our DFT code, with a search for lower electronic states (30 atoms): 26 s on one H200.", "ωB97M-V single point of the bulk crystal in our DFT code, with a search for lower electronic states (30 atoms): 43 s on one H200."]}